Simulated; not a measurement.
{"formula": "Na2Cu(OH)4", "space_group": "Pna2_1", "property": "electric field gradients and quadrupole couplings", "method": {"name": "r²SCAN+U (U = 3 eV on Cu)", "program": "dft", "known_error": "In our tests on 74 crystals, none a known magnet or with a U, 83 quadrupole couplings lay typically 10% from the measured ones, but small ones can be far off, and in four salts with nearly degenerate d orbitals Fe's Mössbauer splittings were mostly 1.6 to 3 times too large."}, "notes": ["The gradients are for atoms at rest. Vzz is the tensor's principal value of largest size. A coupling is the size of eQVzz/h, for the isotope's tabulated quadrupole moment Q (Stone, IAEA, INDC(NDS)-0833, 2021). A site's number counts its element's sites in the structure's order.", "The gradients are those of the magnetic state, whose order, uneven filling of the orbitals or slight distortion can give a site a gradient or an asymmetry that the structure's symmetry forbids. Where it makes a site's atoms differ, the largest is given. An NQR line leaves out the hyperfine field of that order, which would split it.", "Our tests had no ²H. Where water or a CH₃, NH₃ or NH₄ group turns, a measured coupling is an average, and can be far smaller.", "The remaining notes are on the crystal's structure and ground state.", "In our tests on ten oxides and oxychlorides of divalent Cu, the gap in r²SCAN with a U missed measured ones by 0.4 eV on average, and was from 1.0 too narrow to 0.4 too wide.", "r²SCAN+U can choose the wrong magnetic order, or give one to a crystal that really has none."], "caution": "The crystal's structure or ground state is in some doubt; see the notes after the results.", "values": {"sites": {"Na1": {"Vzz_1e21_V_per_m2": -1.08, "asymmetry": 0.19, "isotope": "23Na", "quadrupole_coupling_size_MHz": 2.72, "highest_NQR_line_MHz": 1.37}, "Na2": {"Vzz_1e21_V_per_m2": 0.99, "asymmetry": 0.11, "isotope": "23Na", "quadrupole_coupling_size_MHz": 2.48, "highest_NQR_line_MHz": 1.25}, "Cu": {"Vzz_1e21_V_per_m2": -10.8, "asymmetry": 0.11, "Vzz_axis": "at 88° to its shortest bond (to O)", "isotope": "63Cu", "quadrupole_coupling_size_MHz": 57.3, "highest_NQR_line_MHz": 28.7}, "O1": {"Vzz_1e21_V_per_m2": 12.8, "asymmetry": 0.55, "isotope": "17O", "quadrupole_coupling_size_MHz": 7.91, "highest_NQR_line_MHz": 2.25}, "O2": {"Vzz_1e21_V_per_m2": 12.6, "asymmetry": 0.58, "isotope": "17O", "quadrupole_coupling_size_MHz": 7.78, "highest_NQR_line_MHz": 2.21}, "O3": {"Vzz_1e21_V_per_m2": 11.5, "asymmetry": 0.51, "isotope": "17O", "quadrupole_coupling_size_MHz": 7.11, "highest_NQR_line_MHz": 2.04}, "O4": {"Vzz_1e21_V_per_m2": 11.1, "asymmetry": 0.57, "isotope": "17O", "quadrupole_coupling_size_MHz": 6.89, "highest_NQR_line_MHz": 1.96}, "H1": {"Vzz_1e21_V_per_m2": 4.49, "asymmetry": 0.03, "isotope": "2H", "quadrupole_coupling_size_MHz": 0.31, "highest_NQR_line_MHz": 0.235}, "H2": {"Vzz_1e21_V_per_m2": 4.5, "asymmetry": 0.03, "isotope": "2H", "quadrupole_coupling_size_MHz": 0.311, "highest_NQR_line_MHz": 0.235}, "H3": {"Vzz_1e21_V_per_m2": 3.91, "asymmetry": 0.02, "isotope": "2H", "quadrupole_coupling_size_MHz": 0.27, "highest_NQR_line_MHz": 0.204}, "H4": {"Vzz_1e21_V_per_m2": 4.06, "asymmetry": 0.04, "isotope": "2H", "quadrupole_coupling_size_MHz": 0.28, "highest_NQR_line_MHz": 0.213}}}, "structure": {"cell": {"a": 6.665, "b": 6.634, "c": 8.945}, "sites": [["Na", "4a", -0.002, 0.2102, 0], ["Na", "4a", 0.2434, 0.4946, 0.2499], ["Cu", "4a", 0.2328, 0.4932, 0.7499], ["O", "4a", 0.0321, 0.2803, 0.754], ["O", "4a", 0.0524, 0.1934, 0.2491], ["O", "4a", 0.2076, 0.5152, 0.9715], ["O", "4a", 0.2376, 0.4827, 0.5278], ["H", "4a", 0.0017, 0.2416, 0.6527], ["H", "4a", 0.0123, 0.2075, 0.3519], ["H", "4a", 0.0971, 0.4567, 0.506], ["H", "4a", 0.2685, 0.1574, 0.4896]], "relaxed_in": "r²SCAN+U (U = 3 eV on Cu)", "starting_structure": "a measured one from the Crystallography Open Database"}, "ground_state": {"method": "r²SCAN+U", "program": "dft", "energy_above_hull_meV_per_atom": 0, "magnetic_order": "ferromagnetic", "kind_of_order_is_decided_in_this_method": false}, "notes_on_the_results": {"notes": ["Among the atoms of Cu, Vzz lies along 4 different directions.", "By Löwdin's projections, Cu's d orbitals hold 9.29 electrons, and dxy + dx²−y² − (dxz + dyz)/2 − dz² is −0.63, with z along the axis of Vzz. These counts move charge from anions to cations, so they compare only between sites with like neighbours, and to about 0.03 electron. A positive imbalance makes Vzz more positive, but uneven p orbitals, which aren't counted, often outweigh it.", "The remaining notes are on the crystal's structure and ground state.", "The magnetic order is undecided, since the lowest states are too close to rank with confidence.", "The gap depends on the order: in r²SCAN+U and on the same k-points, another state, with opposed spins and no net moment, has a gap that is 0.05 eV wider.", "The electrons with a U may settle in several states, and this is the lowest that a search found in this cell."]}, "run_times": {"this_property": ["r²SCAN+U single point with electric field gradients (44 atoms, 120 k-points, spin-polarised): 85 s on 16 vCPUs (AMD EPYC).", "r²SCAN+U single point (44 atoms, 120 k-points, spin-polarised): 2.1 min on 16 vCPUs (AMD EPYC).", "Together these used 56 vCPU-minutes."]}}